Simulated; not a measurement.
{"formula": "Ru4Ir3", "space_group": "P6_3/m", "property": "optical response and colour of a metal", "method": {"name": "r²SCAN", "program": "dft", "known_error": "In our tests on 21 metals, its reflectance near 633 nm missed the measured one by 4 percentage points in the median, but by 19 to 28 in copper, TiN and AuAl₂, and in an earlier test by 38 in VN."}, "notes": ["The spectrum is that of independent particles, without local fields or spin–orbit coupling. The free electrons' damping isn't calculated, but taken as 0.1 eV. The transitions between bands are smeared by 0.1 eV, and their lifetimes, which would smooth peaks and dips, are left out.", "A reflectance is a flat surface's at normal incidence, and the colour is that of its mirror reflection in daylight. They and ε are means over polarisations. The film is free-standing and has that mean ε, and the sunlight is AM1.5G. The sphere is far smaller than the wavelength, and a value for a range is a mean over photon energy. The dip is the lowest clear local minimum from 390 to 750 nm, and its place is only rough.", "The lowest plasmon is taken as the first energy at which ε₁ rises through zero with an ε₂ under 2, or under 5 if that zero is sharp."], "values": {"unscreened_plasma_energy_of_free_electrons_eV": 6.47, "least_unscreened_plasma_energy_over_polarisations_eV": 5.77, "polarisation_of_plasmon_and_onset": "along c", "lowest_plasmon_eV": null, "interband_onset_eV": null, "reflectance_percent": {"450 nm": 72, "550 nm": 69, "633 nm": 65, "650 nm": 64}, "permittivity_at_633_nm": {"ε1": 3.9, "ε2": 43}, "dip_in_reflectance": {"wavelength_nm": 670, "reflectance_percent": 64}, "interband_ε2": {"0.5 eV": 114, "0.75 eV": 58, "1 eV": 43, "1.25 eV": 42, "1.5 eV": 41, "2 eV": 44, "3 eV": 30, "5 eV": 8.7}, "colour_CIELAB": {"L*": 86, "a*": -2, "b*": -3, "C*": 3}, "sunlight_absorbed_by_an_opaque_piece_percent": 28, "daylight_through_a_10_nm_film_percent": 7, "width_of_hyperbolic_range_eV": 0.0, "absorption_of_a_small_sphere_in_water_um2_per_um3": {"400 to 700 nm": 6.0, "700 to 1350 nm": 3.0}, "mean_interband_ε2_from_800_to_2500_nm": 52}, "structure": {"cell": {"a": 7.202, "c": 4.3}, "sites": [["Ru", "2c", "1/3", "2/3", 0.25], ["Ru", "6h", 0.4791, 0.0959, 0.25], ["Ir", "6h", 0.0469, 0.8053, 0.25]], "relaxed_in": "r²SCAN", "starting_structure": "a calculated one from the Alexandria database"}, "ground_state": {"method": "r²SCAN", "program": "dft", "energy_above_hull_meV_per_atom": 15, "magnetic_order": "none"}, "notes_on_the_results": {"notes": ["The free electrons' plasma energy is 6.47 eV (5.8 across c and 7.7 along c). The plasmon is given for light polarised along c, where the crystal conducts best. That polarisation's ε₁ first rises through zero at 10.70 eV, but with an ε₂ of 2.2 that is too damped to count as a plasmon. With such a loss a zero counts only if its width is under a fifth of its energy, and this one's width is 3.89 eV. That polarisation has no plasmon up to 24 eV.", "Up to 8 eV, the mean ε₂ of the transitions between bands has a local peak of 50 at 2.3 eV. For light polarised along c, the ε₂ of the transitions between bands is already over 1 at 0.3 eV, the lowest energy that is looked at, so no onset is given.", "At 633 nm, by axis, ε is 13 + 42i across c and −14 + 45i along c. Depending on the polarisation, it reflects 62% across c and 71% along c, a contrast of 9 points.", "The absorption of a small sphere of it in water has no strong, clear peak between 0.5 and 5 eV, but rises to 35 μm² per μm³ by 5 eV. The sphere's plasmon needs ε₁ near −3.5 and a small ε₂.", "From 1.54 eV to 2.34 eV, ε₁ is negative for one polarisation and positive for another. But to count as hyperbolic it has to be larger in size than ε₂ in both, and no such range is 0.05 eV wide. Within that stretch it comes nearest at 1.96 eV, where ε is 13 + 42i across c and −14 + 45i along c."]}, "run_times": {"this_property": ["r²SCAN single point with independent-particle optics (14 atoms, 360 k-points, 249 bands, k·p interpolation between the k-points): 7.6 min on 4 vCPUs (Intel Xeon)."]}}